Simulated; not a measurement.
{"formula": "Mn7FeO10Cl3", "space_group": "Fm-3m", "property": "relaxed structure and formation energy", "method": {"name": "r²SCAN+U (U = 1.7 eV on Mn and 2.5 eV on Fe)", "program": "dft", "known_error": "On oxides and halides with a U in our tests, it missed measured formation enthalpies by 0.03 eV per atom and volumes by 1% on average. Its competing phases and elements may have used any of our builds. Put on one zero, their energies agreed within 0.13 meV per atom in nine of ten, but about one magnetic run in fifty ended in another state."}, "notes": ["A learned potential took the relaxation's first steps, and DFT finished it. No distortion of lower symmetry was looked for, except any that an order of spins or orbitals brings, so the crystal may be unstable against one.", "The hull is built from a list of measured and predicted phases of these elements, in the same method. Most of those were relaxed by a learned potential and then loosely by DFT, which in a few left the potential's cell as it was.", "The energies of the metals with a U, and of O₂, F₂ and Cl₂, each have a shift that is fitted to measured formation enthalpies.", "A label such as Mn1 counts that element's sites, in the structure's order.", "The formation energy is relative to Mn's fitted energy, Fe's fitted energy, O₂'s fitted energy and Cl₂'s fitted energy.", "Our list of phases has no other structure of this formula, so none was compared.", "In our tests on oxides, the gap in r²SCAN with a U missed measured ones by 0.5 eV on average, and was about as often too wide as too narrow.", "r²SCAN+U can choose the wrong magnetic order, or give one to a crystal that really has none."], "caution": "Some of these results are doubtful; see the notes after them.", "values": {"formation_energy_eV_per_atom": -1.907, "energy_above_hull_meV_per_atom": 0, "band_gap_eV": 1.6, "gap_is_direct": false, "least_direct_gap_eV": 1.76, "density_g_per_cm3": 4.13, "volume_Å3_per_atom": 13.52, "magnetic_order": "ferrimagnetic", "kind_of_order_is_decided_in_this_method": false, "net_moment_μB_per_formula_unit": 19.0, "dimensions_of_bonding": 3, "is_polar": false, "nearest_neighbours_Å": {"Mn–O": 1.86, "Fe–O": 2.03, "Mn–Cl": 2.58}, "neighbours": {"Mn1": "8 O at 2.29 Å [MnO₈ cube]", "Mn2": "6 Cl at 2.58 Å [MnCl₆ octahedron]", "Mn3": "4 O (2 at 1.86 and 2 at 1.93 Å), 1 Mn at 2.75 Å and 2 Cl at 2.86 Å [MnO₄Cl₂ octahedron, uneven bonds, angles 83 to 97°]", "Fe": "6 O at 2.03 Å [FeO₆ octahedron]", "O1": "4 Mn (3 at 1.93 and 1 at 2.29 Å)", "O2": "2 Mn at 1.86 Å and 1 Fe at 2.03 Å", "Cl": "5 Mn (1 at 2.58 and 4 at 2.86 Å)"}, "shortest_distances_of_other_pairs_Å": {"Mn–Fe": 3.56}, "lowest_mixture_of_other_formulas": [{"formula": "Mn8O10Cl3", "space_group": "I422", "share_of_atoms": 0.833, "formation_energy_eV_per_atom": -1.933, "structure_is_from": "the Materials Project"}, {"formula": "Fe2O3", "space_group": "R-3c", "share_of_atoms": 0.119, "formation_energy_eV_per_atom": -1.703, "structure_is_from": "the Materials Project"}, {"formula": "MnCl2", "space_group": "R-3m", "share_of_atoms": 0.036, "formation_energy_eV_per_atom": -1.637, "structure_is_from": "the Materials Project"}, {"formula": "MnO2", "space_group": "P4_2/mnm", "share_of_atoms": 0.012, "formation_energy_eV_per_atom": -1.836, "structure_is_from": "the Materials Project"}], "energy_above_that_mixture_meV_per_atom": -14}, "structure": {"cell": {"a": 13.144}, "sites": [["Mn", "4a", 0, 0, 0], ["Mn", "4b", 0.5, 0.5, 0.5], ["Mn", "48h", 0, 0.1761, 0.1761], ["Fe", "8c", 0.25, 0.25, 0.25], ["O", "32f", 0.1006, 0.1006, 0.1006], ["O", "48g", 0.0955, 0.25, 0.25], ["Cl", "24e", 0.3037, 0, 0]], "relaxed_in": "r²SCAN+U (U = 1.7 eV on Mn and 2.5 eV on Fe)", "before_relaxation": {"source": "a calculated one from the Materials Project", "space_group": "Fm-3m", "cell": {"a": 13.349}, "sites": [["Mn", "4a", 0, 0, 0], ["Mn", "4b", 0.5, 0.5, 0.5], ["Mn", "48h", 0, 0.1757, 0.1757], ["Fe", "8c", 0.25, 0.25, 0.25], ["O", "32f", 0.1, 0.1, 0.1], ["O", "48g", 0.0963, 0.25, 0.25], ["Cl", "24e", 0.3035, 0, 0]]}}, "notes_on_the_results": {"notes": ["Through its 8 O, Mn1 shares edges with 12 Mn. Through its 6 Cl, Mn2 shares corners with 24 Mn (Mn–Cl–Mn 126°). Through its 4 O and 2 Cl, Mn3 shares edges with 6 Mn, and corners with 4 Mn (Mn–Cl–Mn 108 to 126°) and 2 Fe. Through its 6 O, Fe shares corners with 12 Mn.", "The relaxed crystal is itself among the listed phases, one from the Materials Project, and the Materials Project or the COD lists a sample in its space group.", "The magnetic order is undecided, since the lowest states are too close to rank with confidence.", "The gap depends on the order: in r²SCAN+U and on the same k-points, another state, with opposed spins and no net moment, has a gap that is 0.23 eV wider.", "Occupations of the d shells' natural orbitals, out of 1 for each spin, with U = 2.5 eV on Fe and 1.7 eV on Mn: Mn1, majority 1.00 × 2, 0.99 × 3 and minority 0.07 × 3, 0.02 × 2; Mn2, majority 1.00 × 3, 0.99 × 2 and minority 0.09 × 2, 0.02 × 3; Mn3, majority 0.99 × 3, 0.97, 0.47 and minority 0.28, 0.10, 0.09, 0.08, 0.07; Fe, majority 0.99 × 5 and minority 0.24 × 2, 0.09 × 3.", "The electrons with a U may settle in several states, and this is the lowest that a search found in this cell.", "The band gap is indirect, from L to Γ. Both edges of the gap belong to the majority spin. The least direct gap within one spin lies at Γ."]}, "run_times": {"relaxation_and_ground_state": ["The learned potential PET-OMat, first guess at the structure, which DFT may not use (42 atoms): 8 s on 4 vCPUs (AMD EPYC).", "r²SCAN+U single point, 38 runs (spin-polarised): from 12 s (42 atoms, 16 k-points, light settings) to 3.4 min (84 atoms, 32 k-points) on 4 vCPUs, summing to 30 min.", "r²SCAN+U single point, 37 runs (spin-polarised): from 9 s (42 atoms, 16 k-points) to 56 s (42 atoms, 16 k-points, light settings) on 16 vCPUs (AMD EPYC), summing to 10 min.", "r²SCAN+U single point (42 atoms, 16 k-points, spin-polarised, light settings): 4 s on one H100 GPU.", "r²SCAN+U search for the lowest filling of the orbitals (42 atoms, 2×2×2 k-mesh, spin-polarised, light settings): 14 s on one H100 GPU.", "r²SCAN+U search for the lowest filling of the orbitals (42 atoms, 2×2×2 k-mesh, spin-polarised, light settings): 42 s on 4 vCPUs (Intel Xeon Platinum 8488C).", "r²SCAN+U relaxation, 2 runs (16 k-points, spin-polarised, 6 steps): 21 s (42 atoms) and 70 s (84 atoms) on 16 vCPUs (AMD EPYC).", "r²SCAN+U relaxation (42 atoms, 16 k-points, spin-polarised, 5 steps): 37 s on 4 vCPUs (Intel Xeon 6975P-C).", "r²SCAN+U single point with band energies (42 atoms, 4×4×4 k-mesh, bands at 22 k-points, spin-polarised): 27 s on 16 vCPUs (AMD EPYC).", "r²SCAN+U single point with band energies (42 atoms, 4×4×4 k-mesh, bands at 19 k-points, spin-polarised): 87 s on 4 vCPUs (Intel Xeon 6975P-C).", "Together these used 5.4 vCPU-hours and 17 s of an H100."]}}